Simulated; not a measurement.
{"formula": "ScTe", "space_group": "P6_3/mmc", "property": "core-level binding energy in X-ray photoemission", "of": {"line": "Te 3d5/2"}, "method": {"name": "HSE06 without the valence electrons' spin–orbit coupling, with a core electron lifted to the Fermi level on one atom in a supercell of 48 atoms, and the valence electrons relaxed (ΔSCF)", "program": "dft", "known_error": "In our tests without moments, this calculation in HSE06 put 15 measured lines of elements past Ti too low by 0.4 to 2.8 eV, so only differences between one element's crystals should be set against measurements."}, "notes": ["The energies are the calculation's own, with no measured line to set their scale. In the supercell, the DFT code's search for a lower state of the electrons was off. Satellites, vibrations and surfaces are left out."], "structure": {"cell": {"a": 4.116, "c": 6.902}, "sites": [["Sc", "2a", 0, 0, 0], ["Te", "2c", "1/3", "2/3", 0.25]], "relaxed_in": "r²SCAN+rVV10", "starting_structure": "a calculated one from the Materials Project"}, "values": {"binding_energy_from_the_fermi_level_eV": 570.88, "counted_from": "the Fermi level"}, "ground_state": {"method": "r²SCAN+rVV10", "program": "dft", "energy_above_hull_meV_per_atom": 0, "magnetic_order": "none"}, "notes_on_the_results": {"notes": ["The same calculation in plain r²SCAN gives 573.44 eV. Part of that difference is the core's own, and alike in all of the element's crystals.", "The remaining notes are on the crystal's structure and ground state.", "Another structure of this formula, a measured one (COD 2018282) in space group P6_3/mmc too but with its atoms arranged differently, lies 17 meV per atom above the crystal."]}, "run_times": {"this_property": ["HSE06 single point (4 atoms, 288 k-points): 67 s on 16 vCPUs (AMD EPYC).", "HSE06 ΔSCF core-level binding energy from a ground state and a spin-polarised core-hole run (48 atoms, 24 k-points): 54 min on 32 vCPUs (AMD EPYC).", "r²SCAN+rVV10 single point (4 atoms, 288 k-points): 7 s on 4 vCPUs (AMD EPYC).", "r²SCAN single point (4 atoms, 288 k-points): 6 s on 4 vCPUs (AMD EPYC).", "r²SCAN ΔSCF core-level binding energy from a ground state and a spin-polarised core-hole run (48 atoms, 24 k-points): 4.0 min on 16 vCPUs (AMD EPYC).", "Together these used 30 vCPU-hours."]}}